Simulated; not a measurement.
{"formula": "C7H4ClFO", "space_group": "P2_1/c", "property": "electric field gradients and quadrupole couplings", "method": {"name": "r²SCAN+rVV10", "program": "dft", "known_error": "In our tests on 74 crystals, 83 quadrupole couplings of various elements lay typically 10% from the measured ones, and within 25% four times in five, though small ones can be far off."}, "notes": ["The gradients are for atoms at rest. Vzz is the tensor's principal value of largest size. A coupling is the size of eQVzz/h, for the isotope's tabulated quadrupole moment Q (Stone, IAEA, INDC(NDS)-0833, 2021). A site's number counts its element's sites in the structure's order.", "Our tests had no ²H. Where water or a CH₃, NH₃ or NH₄ group turns, a measured coupling is an average, and can be far smaller.", "The remaining notes are on the crystal's structure and ground state.", "In a crystal of molecules, the gap in r²SCAN+rVV10 was typically 35 to 45% narrower than by G₀W₀ in our tests."], "structure": {"cell": {"a": 9.507, "b": 9.037, "c": 7.337, "beta": 95.43}, "sites": [["C", "4e", 0.0839, 0.2359, 0.3754], ["C", "4e", 0.1426, 0.1277, 0.9227], ["C", "4e", 0.1614, 0.1105, 0.4268], ["C", "4e", 0.275, 0.1193, 0.023], ["C", "4e", 0.2926, 0.1142, 0.5265], ["C", "4e", 0.3426, 0.5202, 0.5815], ["C", "4e", 0.349, 0.249, 0.0759], ["H", "4e", 0.0186, 0.7262, 0.2014], ["H", "4e", 0.0856, 0.0278, 0.8818], ["H", "4e", 0.3485, 0.0126, 0.5641], ["H", "4e", 0.4507, 0.2419, 0.1551], ["O", "4e", 0.4435, 0.5356, 0.6895], ["Cl", "4e", 0.2626, 0.6844, 0.4742], ["F", "4e", 0.107, 0.5222, 0.8746]], "relaxed_in": "r²SCAN+rVV10", "starting_structure": "a measured one from the Crystallography Open Database"}, "values": {"sites": {"C1": {"Vzz_1e21_V_per_m2": 2.32, "asymmetry": 0.23}, "C2": {"Vzz_1e21_V_per_m2": 3.41, "asymmetry": 0.12}, "C3": {"Vzz_1e21_V_per_m2": -4.78, "asymmetry": 0.61}, "C4": {"Vzz_1e21_V_per_m2": -1.71, "asymmetry": 0.61}, "C5": {"Vzz_1e21_V_per_m2": 2.51, "asymmetry": 0.26}, "C6": {"Vzz_1e21_V_per_m2": -4.08, "asymmetry": 0.49}, "C7": {"Vzz_1e21_V_per_m2": 3.67, "asymmetry": 0.21}, "H1": {"Vzz_1e21_V_per_m2": 2.86, "asymmetry": 0.07, "isotope": "2H", "quadrupole_coupling_size_MHz": 0.198, "highest_NQR_line_MHz": 0.152}, "H2": {"Vzz_1e21_V_per_m2": 2.88, "asymmetry": 0.04, "isotope": "2H", "quadrupole_coupling_size_MHz": 0.199, "highest_NQR_line_MHz": 0.152}, "H3": {"Vzz_1e21_V_per_m2": 2.86, "asymmetry": 0.06, "isotope": "2H", "quadrupole_coupling_size_MHz": 0.197, "highest_NQR_line_MHz": 0.151}, "H4": {"Vzz_1e21_V_per_m2": 2.82, "asymmetry": 0.04, "isotope": "2H", "quadrupole_coupling_size_MHz": 0.195, "highest_NQR_line_MHz": 0.148}, "O": {"Vzz_1e21_V_per_m2": -13.7, "asymmetry": 0.2, "isotope": "17O", "quadrupole_coupling_size_MHz": 8.5, "highest_NQR_line_MHz": 2.53}, "Cl": {"Vzz_1e21_V_per_m2": 28.9, "asymmetry": 0.28, "Vzz_axis": "towards a neighbouring C", "isotope": "35Cl", "quadrupole_coupling_size_MHz": 57.2, "highest_NQR_line_MHz": 28.9}, "F": {"Vzz_1e21_V_per_m2": 26.9, "asymmetry": 0.23}}}, "ground_state": {"method": "r²SCAN+rVV10", "program": "dft", "energy_above_hull_meV_per_atom": 266, "magnetic_order": "none"}, "notes_on_the_results": {"notes": ["By Löwdin's projections, Cl's p orbital along the axis of Vzz holds 1.36 electrons, and the two across it 1.92 each on average. These counts move charge from anions to cations, so they compare only between sites with like neighbours, and to about 0.03 electron. In our tests such counts followed large changes of a gradient, but not always those of about 10%.", "The remaining notes are on the crystal's structure and ground state.", "Its volume ends 5% smaller than in the measured structure from which it began. The calculation leaves out thermal and zero-point expansion."]}, "run_times": {"this_property": ["r²SCAN+rVV10 single point with electric field gradients (56 atoms, 60 k-points): 34 s on 16 vCPUs (Intel Xeon).", "r²SCAN+rVV10 single point (56 atoms, 60 k-points): 20 s on 16 vCPUs (AMD EPYC).", "Together these used 14 vCPU-minutes."]}}